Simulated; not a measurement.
{"formula": "PrNiB4", "space_group": "I4/mmm", "property": "plasma frequency and Fermi velocity", "method": {"name": "r²SCAN", "program": "Our DFT code and BoltzTraP2 26.3.1", "known_error": "In our tests on 28 metals, its plasma frequencies missed the measured ones by 13% in the median and were mostly too high, most of all in the magnets Fe and FeSn, at 1.7 and 2.6 times the measured."}, "notes": ["BoltzTraP2 interpolated the bands from 94 irreducible k-points. The sums over the Fermi surface are at 300 K, without spin–orbit coupling. The plasma frequency is Drude's, unscreened. All electrons are taken to have one mean free path λ, which isn't calculated. Correlations that make electrons heavier are left out.", "The remaining notes are on the crystal's structure and ground state.", "Pr is calculated as trivalent, with its 4f electrons held in the core, so their moment and levels are left out. Its PAW file is pslibrary's, regenerated with an added f projector that was set by agreement with VASP."], "values": {"plasma_frequency_eV": 2.71, "rms_fermi_velocity_1e5_m_per_s": 3.04, "resistivity_times_mean_free_path_1e-16_ohm_m2": 22.8, "lowest_plasma_frequency_eV": 2.71, "highest_plasma_frequency_eV": 2.72, "resistivity_times_mean_free_path_along_best_axis_1e-16_ohm_m2": 22.1, "resistivity_times_mean_free_path_along_worst_axis_1e-16_ohm_m2": 23.1}, "structure": {"cell": {"a": 7.698, "c": 8.668}, "sites": [["Pr", "4d", 0, 0.5, 0.25], ["Pr", "4e", 0, 0, 0.2938], ["Ni", "8i", 0.2267, 0, 0], ["B", "16l", 0.223, 0.3868, 0], ["B", "16m", 0.2347, 0.2347, 0.151]], "relaxed_in": "r²SCAN", "starting_structure": "a calculated one from the Materials Project"}, "ground_state": {"method": "r²SCAN", "program": "our DFT code", "energy_above_hull_meV_per_atom": 0, "magnetic_order_without_4f_moments": "none"}, "notes_on_the_results": {"notes": ["The plasma frequency is 2.71 eV in the ab plane and 2.72 along c, with a root mean square of 2.71. On their own k-mesh, these sums have 0.33 states per eV and atom at the Fermi level.", "The resistivity times λ is 23.1 × 10⁻¹⁶ Ω m² in the ab plane and 22.1 along c, with a harmonic mean of 22.8."]}, "run_times": {"this_property": ["Our DFT code, r²SCAN single point with band energies, 3 runs (24 atoms, 192 k-points): from 11 s (bands at 94 k-points) to 33 s (bands at 320 k-points) on 16 vCPUs (AMD EPYC), summing to 57 s.", "BoltzTraP2, band interpolation and Boltzmann transport, 2 runs (24 atoms, 6 bands): 5 s (40 irreducible k-points) and 5 s (94 irreducible k-points) on 4 vCPUs (Intel Xeon).", "Together these used 16 vCPU-minutes."]}}